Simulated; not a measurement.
{"property": "core-level binding energies and their shifts (XPS)", "surface": "bare Si(100), with buckled dimers (p(2×2))", "species": "TiI4 (titanium tetraiodide), after a reaction on the surface. It is split into I3Ti (bonded to the surface's Si) and I (bonded to the surface's Si). Within the adsorbate 1 I–Ti bond opened.", "structure_from": "r²SCAN+rVV10 in our DFT code relaxed it, after a search with a learned potential. That search was for the whole adsorbate and met this product on the way, so other products may lie lower, and the barrier to it wasn't calculated. In that functional it lies at -3.22 eV from the clean slab and the free adsorbate.", "series": ["Core levels of the products of the adsorption of compounds of Ti on bare Si(100), with buckled dimers (p(2×2)), changing the ligands", "Core levels of the products of the adsorption of the compounds MI4 on bare Si(100), with buckled dimers (p(2×2)), changing the central atom M", "Core levels of the products of the adsorption of TiI4 on Si(100), changing how the surface is ended"], "slab": "The slab was cut from the bulk crystal, with 7 atomic layers and an H-capped back. The lowest 2 layers and their H are held. Here its cell has 56 Si, 16 H, Ti and 4 I in all, on 1.18 nm², which makes 0.85 of the added species per nm². The p(2×2) buckling stands in for the real face's closely related c(4×2).", "definition": "A binding energy is the energy that takes one electron out of that atom's core shell, with the other electrons relaxed and the nuclei held, as in the main line of an X-ray photoelectron spectrum (XPS). It counts from the clean face's vacuum level, with the substrate's own lines held where they are on the clean face, as spectra are aligned in practice. A measured spectrum counts from the sample's Fermi level, and so lies several eV lower, so it's the distances between the lines here, the substrate's included, that compare with one. A shift is this line less the other, so that a positive one is a higher binding energy. Its initial-state part is the change in the depth of the shell's Kohn–Sham level without a hole, and its final-state part is the rest, which is negative where the hole is better screened. Satellites, multiplets and vibrations are left out.", "method": "Plane-wave PAW DFT in VASP 6.6.1, in r²SCAN, HSE06 and PBEsol, all on that one structure, with a cutoff of 450 eV, real-space projectors, Gaussian smearing of 0.05 eV, a shifted 2×2 mesh, and the Coulomb kernel cut off across the vacuum. The PAW files are Si_GW, H, Ti_sv and I. Each energy is the difference of two self-consistent total energies, with and without the hole (ΔSCF). The hole is spherical and has no spin, and the rest of the core is frozen. The runs have no spin. The electron leaves the slab. Our own classical correction turns the thin slab, with a hole in every cell, into a thick solid with one hole. It treats the hole as a charge in a layered dielectric (after Komsa and Pasquarello, Phys. Rev. Lett. 110, 095505, 2013), whose permittivity is the slab's own answer to a field in r²SCAN. With a hole the bands' fillings are held, with few or no empty bands, so VASP's warnings of too few bands and of their order are expected. The energy is minimised until a step gains under 3 meV, or for at most 16 steps (twice, if those still gain over 30), in PBEsol from the ground state's orbitals, and then in each other functional from the last one's. That aims at the state which grows out of the ground state, though where the hole pulls an empty level down, electrons can drift into it. HSE06 took one point of that mesh, plus r²SCAN's change from there to the whole mesh. Charges are Bader's, from critic2, and count the hole's own. They're only a rough guide to a shift, since a hole makes its atom's basin swell, and the border between two atoms of one element moves easily. So a species' gain of Bader electrons overstates what the hole draws from the slab, most of all where its atom is bonded to the surface. A bond here is a distance within about 0.4 Å of the sum of two covalent radii.", "scale": "The calculation gives only differences, so each functional is made to match one measured line of each element, which no shift depends on: Ti 2p3/2 at 453.8 eV from the Fermi level in titanium (as given by the X-Ray Data Booklet), with HSE06 made to match r²SCAN on TiCl4 gas instead; I 3d5/2 at 627.56 eV in HI gas (as given by Beach, 1985); Si 2p3/2 at 107.1 eV in SiH4 gas (our estimate from the 107.3 eV that Ozaki et al., 2016 give for Si 2p, which we take for the doublet's centre). ", "known_errors": "Our lab check was on bare and ended faces of Si, Ge, diamond and SiC, small organic molecules on Si and Ge, and bare III–V faces. r²SCAN missed 31 measured shifts between two lines of one element in one sample by 0.12 eV on average, or 25% of their mean size (HSE06 by 0.12 eV and PBEsol by 0.14 eV), and by 0.6 at most, and had the right sign in 24 of the 25 of 0.2 eV or more. It missed 6 distances between lines of unlike elements by 0.17 eV on average, or 0.06% (HSE06 by 0.16 eV and PBEsol by 0.24 eV), and by 0.3 at most. In a change of those from one species or surface to another it missed by 0.23 eV, or 25% of the changes' mean size. That met our own marks. It had no case like this one, with such a species on this sort of substrate, so these values' errors may be larger. A transition metal's own line in a compound is less sure: r²SCAN missed 6 measured shifts of Ti, Cr, Fe and Co between gases by 0.45 eV on average, or 18% (HSE06 by 0.30 eV). The scale of Ti is set in a metallic crystal, and carries over to other materials less well. On such scales r²SCAN's binding energies of gases were off from measurements by -0.1 to +0.1 eV for Sn, -1.2 to -0.3 eV for Ti, -1.1 to -0.3 eV for Cr, +0.3 to +0.4 eV for Fe and +0.2 to +0.9 eV for Co (at most 0.3%), and no other element was tested. A distance between such a line and another element's has that error too, and shifts between like compounds should be surer. On the molecules by which we chose the PAW files, r²SCAN's shifts differed on average from those of all-electron PySCF, whose whole core relaxes, by 0.09 eV for Ti (3%; 3 molecules; 0.10 eV in the final-state part alone), 0.05 eV for I (1%; 3 molecules; 0.32 eV in the final-state part alone) and 0.18 eV for Si (7%; 6 molecules; 0.11 eV in the final-state part alone). In tests on a few insulators and semiconductors, a line moved by 0.03 eV on average and 0.16 at most with the holes twice as far apart, at the same coverage (21 holes, in PBEsol); by 0.03 eV on average and 0.10 at most with a thicker slab (9 holes, in PBEsol); by 0.01 eV on average and 0.08 at most with a finer k-mesh (15 holes, in PBEsol); by 0.03 eV on average and 0.13 at most with a cutoff of 600 eV and exact projectors (9 holes, in r²SCAN). No shift of a surface species from a free molecule was checked against measurements, and such a one also has the error of the face's vacuum level. The lines are for this coverage, and include the field of the species in the other cells. In three PBEsol tests outside metals, a quarter of the coverage moved a line by 0.14 to 0.37 eV, or 14 to 27% of the species' change to the vacuum level. A line also depends on its structure: bonds 0.02 Å shorter moved one molecule's Hf 4f by 0.22 eV.", "substrate": {"about": "Its own lines are of a hole on one atom near the clean slab's middle, which is only 4 Å under its outermost atoms, moved by their initial-state shifts to the mean of that element's atoms there.", "binding_energy_eV": {"Si 2p3/2": {"r²SCAN": 104.24, "HSE06": 104.29, "PBEsol": 104.34}}, "standard_deviation_of_those_atoms'_levels_in_r²SCAN_eV": {"Si": 0.17}, "electronic_permittivity_in_the_slab's_middle_in_r²SCAN": 12.4, "change_of_the_vacuum_level_from_the_clean_face's_in_r²SCAN_eV": -0.19}, "lines": [{"line": "Ti 2p3/2", "atom": "Ti1", "which_is": "Ti in I3Ti, bonded to 3 I, and to 3 Si of the surface", "atoms_like_it_with_itself": 1, "bond_lengths_ang": {"I": [2.53, 3.03, 3.03], "surface Si": [2.46, 2.48, 2.98]}, "height_over_the_clean_face's_outermost_heavy_atom_ang": 1.2, "doubt": "Its energy was slow to settle, probably as electrons drifted into a level that the hole pulls down. So every functional's value may include some or all of that transfer, and a measured line may be split, or lie higher. ", "binding_energy_eV": {"r²SCAN": 460.15, "HSE06": 459.88, "PBEsol": 459.91}, "shifts": [{"from": "free TiI4's Ti bonded to 4 I", "eV": {"r²SCAN": -3.0, "HSE06": -3.19, "PBEsol": -2.91}, "initial-state_part_in_r²SCAN_eV": -0.71, "final-state_part_in_r²SCAN_eV": -2.29}], "in_r²SCAN": {"bader_charge_without_and_with_the_hole_e": [1.4, 1.03], "species'_gain_of_bader_electrons_with_the_hole": 0.92, "correction_for_the_hole's_images_already_included_eV": 2.5}}, {"line": "I 3d5/2", "atom": "I2", "which_is": "I, bonded to Si of the surface", "atoms_like_it_with_itself": 1, "bond_lengths_ang": {"surface Si": [2.5]}, "height_over_the_clean_face's_outermost_heavy_atom_ang": 1.9, "binding_energy_eV": {"r²SCAN": 624.43, "HSE06": 624.38, "PBEsol": 624.38}, "shifts": [{"from": "free TiI4's I bonded to Ti", "eV": {"r²SCAN": -1.72, "HSE06": -1.82, "PBEsol": -1.8}, "initial-state_part_in_r²SCAN_eV": -0.32, "final-state_part_in_r²SCAN_eV": -1.4}], "in_r²SCAN": {"bader_charge_without_and_with_the_hole_e": [-0.55, 0.07], "species'_gain_of_bader_electrons_with_the_hole": 0.29, "correction_for_the_hole's_images_already_included_eV": 2.67}}, {"line": "I 3d5/2", "atom": "I3", "which_is": "I in I3Ti, bonded to Ti, and to Si of the surface", "atoms_like_it_with_itself": 2, "bond_lengths_ang": {"Ti": [3.03], "surface Si": [2.57]}, "height_over_the_clean_face's_outermost_heavy_atom_ang": 2.1, "binding_energy_eV": {"r²SCAN": 625.05, "HSE06": 625.05, "PBEsol": 624.98}, "shifts": [{"from": "free TiI4's I bonded to Ti", "eV": {"r²SCAN": -1.09, "HSE06": -1.15, "PBEsol": -1.2}, "initial-state_part_in_r²SCAN_eV": 0.59, "final-state_part_in_r²SCAN_eV": -1.68}], "in_r²SCAN": {"bader_charge_without_and_with_the_hole_e": [-0.49, 0.05], "species'_gain_of_bader_electrons_with_the_hole": 0.37, "correction_for_the_hole's_images_already_included_eV": 2.64}}, {"line": "I 3d5/2", "atom": "I4", "which_is": "I in I3Ti, bonded to Ti", "atoms_like_it_with_itself": 1, "bond_lengths_ang": {"Ti": [2.53]}, "height_over_the_clean_face's_outermost_heavy_atom_ang": 2.7, "doubt": "Its energy was slow to settle, probably as electrons drifted into a level that the hole pulls down. So every functional's value may include some or all of that transfer, and a measured line may be split, or lie higher. ", "binding_energy_eV": {"r²SCAN": 624.6, "HSE06": 624.63, "PBEsol": 624.58}, "shifts": [{"from": "free TiI4's I bonded to Ti", "eV": {"r²SCAN": -1.55, "HSE06": -1.57, "PBEsol": -1.59}, "initial-state_part_in_r²SCAN_eV": 0.13, "final-state_part_in_r²SCAN_eV": -1.68}], "in_r²SCAN": {"bader_charge_without_and_with_the_hole_e": [-0.4, 0.13], "species'_gain_of_bader_electrons_with_the_hole": 0.41, "correction_for_the_hole's_images_already_included_eV": 2.72}}, {"line": "Si 2p3/2", "atom": "Si5", "which_is": "surface Si bonded to 4 Si, and to Ti of the species", "atoms_like_it_with_itself": 1, "bond_lengths_ang": {"Si": [2.33, 2.36, 2.37, 2.37], "species Ti": [2.98]}, "height_over_the_clean_face's_outermost_heavy_atom_ang": -1.6, "binding_energy_eV": {"r²SCAN": 104.22, "HSE06": 104.28, "PBEsol": 104.32}, "shifts": [{"from": "the substrate's own line", "eV": {"r²SCAN": -0.02, "HSE06": -0.01, "PBEsol": -0.02}, "initial-state_part_in_r²SCAN_eV": 0.0, "final-state_part_in_r²SCAN_eV": -0.02}], "in_r²SCAN": {"bader_charge_without_and_with_the_hole_e": [-0.17, -1.48], "correction_for_the_hole's_images_already_included_eV": 2.47}}, {"line": "Si 2p3/2", "atom": "Si6", "which_is": "surface Si bonded to 3 Si, and to I of the species", "atoms_like_it_with_itself": 3, "bond_lengths_ang": {"Si": [2.34, 2.38, 2.41], "species I": [2.57]}, "height_over_the_clean_face's_outermost_heavy_atom_ang": -0.5, "binding_energy_eV": {"r²SCAN": 105.0, "HSE06": 105.12, "PBEsol": 105.03}, "shifts": [{"from": "the substrate's own line", "eV": {"r²SCAN": 0.76, "HSE06": 0.83, "PBEsol": 0.69}, "initial-state_part_in_r²SCAN_eV": 0.8, "final-state_part_in_r²SCAN_eV": -0.04}], "in_r²SCAN": {"bader_charge_without_and_with_the_hole_e": [0.07, -0.93], "range_of_the_like_atoms'_initial-state_shifts_from_this_one_eV": [-0.31, 0.07], "correction_for_the_hole's_images_already_included_eV": 2.51}}, {"line": "Si 2p3/2", "atom": "Si7", "which_is": "surface Si bonded to 3 Si, and to Ti of the species", "atoms_like_it_with_itself": 2, "bond_lengths_ang": {"Si": [2.35, 2.37, 2.41], "species Ti": [2.46]}, "height_over_the_clean_face's_outermost_heavy_atom_ang": -0.3, "binding_energy_eV": {"r²SCAN": 103.95, "HSE06": 104.08, "PBEsol": 104.07}, "shifts": [{"from": "the substrate's own line", "eV": {"r²SCAN": -0.29, "HSE06": -0.22, "PBEsol": -0.27}, "initial-state_part_in_r²SCAN_eV": -0.18, "final-state_part_in_r²SCAN_eV": -0.11}], "in_r²SCAN": {"bader_charge_without_and_with_the_hole_e": [-0.19, -1.27], "range_of_the_like_atoms'_initial-state_shifts_from_this_one_eV": [0.0, 0.07], "correction_for_the_hole's_images_already_included_eV": 2.5}}], "agreement_of_the_functionals": {"shifts_whose_sign_they_agree_on": 6, "shifts_whose_sign_they_disagree_on": 0, "other_shifts_within_0.1_eV_of_zero_in_one_or_more": 1, "their_mean_span": "0.11 eV, or 9% of the shifts' mean size"}, "clean_face's_top_atoms'_binding_energies_in_r²SCAN_eV": ["Si bonded to 3 Si, 0.0 Å deep: 103.74", "Si bonded to 4 Si, 1.5 Å deep: 104.27", "Si bonded to 3 Si, 0.7 Å deep: 104.46"], "structure": {"about": "In Å, with z along the outward normal. The atoms with lines are numbered, and the rest of the species and the slab's nearest atoms follow.", "cell_ang": [[10.872, 0.0, 0.0], [0.0, 10.872, 0.0], [0.0, 0.0, 22.0]], "atoms": ["Ti1 0.00 0.00 0.00", "I2 5.88 -3.00 0.73", "I3 0.22 -2.88 0.91", "I4 -1.49 1.43 1.47", "Si5 -0.66 0.71 -2.81", "Si6 0.03 -2.72 -1.64", "Si7 -1.66 -1.00 -1.52", "I 2.88 -0.16 0.95", "Si 0.66 -0.60 -4.22", "Si 1.95 -1.89 -2.70", "Si -3.41 -2.03 -2.70", "Si 1.04 1.68 -1.49", "Si -2.14 2.21 -3.90", "Si -0.95 -4.64 -2.65", "Si 6.72 -3.90 -1.44", "Si 2.76 0.01 -1.60", "Si -2.09 -3.28 -4.18"]}, "run_times": ["the ground state of a slab in VASP, in PBEsol and then r²SCAN, with its answer to a field (77 atoms): 422 s on 16 vCPUs (AMD EPYC).", "the ground state of a slab in VASP, in PBEsol and then r²SCAN and then HSE06 (77 atoms): 649 s on 16 vCPUs (AMD EPYC).", "a core hole of a slab in VASP, in PBEsol and then r²SCAN, 7 runs (77 atoms): 208 to 363 s each on 16 vCPUs (AMD EPYC, Intel Xeon).", "a core hole of a slab in VASP, in PBEsol and then r²SCAN and then HSE06, 7 runs (77 atoms): 325 to 555 s each on 16 vCPUs (AMD EPYC)."]}